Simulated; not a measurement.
{"formula": "Cu3Ti4O12", "space_group": "Im-3", "property": "Bader charges", "method": {"name": "r²SCAN, with Bader's analysis of the density", "program": "our DFT code", "known_error": "In our tests on over 100 crystals, our DFT code's and VASP's mean charges of an element differed by 0.01 e in the median, and by about 0.3 e at most, in perchlorates, where our DFT code's match a calculation with all the electrons."}, "notes": ["A Bader charge is not an oxidation state: in a salt it's usually smaller, and in an alloy it also counts how the atoms share the space.", "Our own script averages the atoms' charges, and gives any maximum of the density on a bond between two like atoms of a non-metal or metalloid to those atoms.", "Electrons between the atoms, as in an electride, count as an atom's unless the density has a maximum there.", "The remaining notes are on the crystal's structure and ground state.", "Without a U, r²SCAN can turn an insulating oxide or halide with moments into a metal.", "r²SCAN can give a metal moments that are too large, or that the real one lacks, and can choose the wrong order."], "caution": "The crystal's structure or ground state is in some doubt; see the notes after the results.", "values": {"mean_charges_e": {"Cu": 1.31, "Ti": 2.37, "O": -1.12}, "mean_basin_volumes_Å3": {"Cu": 8.6, "Ti": 6.9, "O": 11.8}}, "structure": {"cell": {"a": 7.312}, "sites": [["Cu", "6b", 0, 0.5, 0.5], ["Ti", "8c", 0.25, 0.25, 0.25], ["O", "24g", 0, 0.177, 0.3163]], "relaxed_in": "r²SCAN", "starting_structure": "a calculated one from the Materials Project"}, "ground_state": {"method": "r²SCAN", "program": "our DFT code", "energy_above_hull_meV_per_atom": 62, "magnetic_order": "ferromagnetic", "kind_of_order_is_decided_in_this_method": false}, "notes_on_the_results": {"notes": ["The remaining notes are on the crystal's structure and ground state.", "The magnetic order is undecided, since the lowest states are too close to rank with confidence."]}, "run_times": {"this_property": ["Our DFT code, r²SCAN single point with Bader charges (19 atoms, 8×8×8 k-mesh, spin-polarised): 22 s on 16 vCPUs (AMD EPYC)."]}}